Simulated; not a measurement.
{"formula": "MgTi4Se8", "space_group": "C2/m", "property": "band gap", "method": {"name": "HSE06, without phonons or spin–orbit coupling", "program": "dft", "known_error": "In our tests on 44 magnetic insulators of 3d metals, HSE06 missed the measured gap, mostly an edge of absorption, by 0.7 eV on average, and was usually too wide."}, "notes": ["The least direct gap is taken within one spin.", "HSE06's band edges were sought on its k-mesh, at points where the ground state's bands lie at or near their edges, and where its own levels pointed to a narrower gap. So a place that symmetry doesn't fix is usually taken from those bands, and is only rough.", "HSE06 can hold up moments and open a false gap in a compound that is really a metal, as many with one d electron or a mixed valence are.", "Coordinates of k are in the reciprocal axes of the conventional cell.", "The remaining notes are on the crystal's structure and ground state.", "Without a U, r²SCAN can turn an insulating sulfide or selenide with moments into a metal, as r²SCAN did GaV₄S₈ in our tests, though most such metals had no gap in HSE06 either."], "caution": "The crystal's structure or ground state is in some doubt; see the notes after the results.", "values": {"band_gap_eV": 0.13, "gap_type": "indirect", "valence_top_at": "near k = (0, 0.8, 0)", "conduction_bottom_at": "Γ", "least_direct_gap_eV": 0.24, "least_direct_gap_at": "zone-boundary point k = (1, 0, 0)", "sizes_of_the_largest_moments_within_atomic_spheres_μB": {"Ti": 0.7}}, "structure": {"cell": {"a": 12.485, "b": 7.224, "c": 8.889, "beta": 133.83}, "sites": [["Mg", "2a", 0, 0, 0], ["Ti", "4h", 0, 0.2617, 0.5], ["Ti", "4i", 0.259, 0, 0.5097], ["Se", "4i", 0.029, 0, 0.7268], ["Se", "4i", 0.4631, 0, 0.2575], ["Se", "8j", 0.2159, 0.2497, 0.2607]], "relaxed_in": "r²SCAN", "starting_structure": "a calculated one from the Alexandria database"}, "ground_state": {"method": "r²SCAN", "program": "dft", "energy_above_hull_meV_per_atom": 4, "band_gap_eV": 0.0, "magnetic_order": "ferromagnetic", "kind_of_order_is_decided_in_this_method": false}, "notes_on_the_results": {"notes": ["Both edges belong to the majority spin.", "The remaining notes are on the crystal's structure and ground state.", "Learned potentials relaxed some other structures of this formula and put them higher, and DFT didn't calculate them, so one may still be lower.", "The magnetic order is undecided, since the lowest states are too close to rank with confidence. DFT often gives a metal weak moments that the real one lacks, so this one's may not be real."]}, "run_times": {"this_property": ["HSE06 single point with band energies, 3 runs (13 atoms, 45 k-points, spin-polarised): from 1.8 min to 2.6 min (both of those: bands at 12 k-points) on 16 vCPUs (AMD EPYC), summing to 6.5 min.", "PBEsol+U single point, 6 runs (13 atoms, 2×2×2 k-mesh, spin-polarised): 10 to 17 s each on 4 vCPUs (AMD EPYC), summing to 77 s.", "PBEsol+U search for the lowest filling of the orbitals (13 atoms, 2×2×2 k-mesh, spin-polarised, light settings): 6.4 min on 4 vCPUs (AMD EPYC).", "Together these used 2.2 vCPU-hours."]}}